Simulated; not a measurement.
{"material": "amorphous Ba₀.₅Zr₀.₅O₁.₂₉N₀.₁₄ on 4H-SiC", "family": "amorphous insulators on GaN and silicon carbide", "design": {"channel": "4H-SiC", "host": "Zr", "guest": "Ba", "share": 0.5, "nitrogen": 0.1}, "what": "one periodic stack of amorphous Ba₀.₅Zr₀.₅O₁.₂₉N₀.₁₄ and 4H-SiC(0001), with two interfaces", "formula": "Ba18Zr18C120H24N6O57Si120", "method": "Quenched from the melt with the learned potential PET-MAD, and partly relaxed in r²SCAN with the channel's inner planes held. The barriers use this stack's line-up, HSE06 edges for the channel, and dielectric-dependent PBE0 edges for the vibrating glass. The channel is two mirrored halves, whose backs are capped with hydrogen and face each other across a gap.", "check_against_measurements": {"summary": "Barriers for holes were compared with 18 photoemission values from three groups, mostly of simple oxides on GaN. A change of insulator within one group's values was 0.63 eV off, against 1.03 eV for predicting no change, but among the metal oxides alone it was hardly better than predicting no change. Barriers for electrons failed the same check (1.6 eV off, no better than no change), and oxynitrides, the interface's own dipole and the other properties are unchecked.", "properties": {"barrier for holes": {"bar": "missed, with an error in a change of 0.63 eV, where 0.5 was allowed and predicting no change gives 1.03", "least_change_taken_as_resolved": "0.65 eV"}}, "failed": {"barrier for electrons": "an error in a change of 1.63 eV, against a bar of 0.50 and 1.60 for predicting no change"}}, "known_limit": "Against 12 measured cases on GaN and SiC, ten of this method's conduction edges were within about 0.8 eV, as often high as low. MgO's was about 3 eV too low, and that of an oxide of Al and Ti 1.5 eV too high. So a change in the barrier for electrons between insulators was no better than predicting none.", "caveats": ["By our own rule, a cell is partly crystallised if its cations' strongest Bragg peak is over half a perfect crystal's. Glassy ones have 0.15 to 0.4 of it, and some lie between.", "The hybrid's gaps of these glasses can miss those of real films by about 2 eV either way. Silica's is 9.9 eV against a measured 8.9 (Afanas'ev and Stesmans, 2000), and MgO's barriers on GaN are 2.3 eV for holes and 0.1 for electrons, against a measured 1.2 and 2.8 (Supardan and colleagues, 2019)."], "quench_ps": 13.8, "partly_crystallised": false, "strongest_bragg_peak_of_the_cations": 0.292, "barriers_ev": {"electrons": 0.305, "holes": 1.034}, "r2scan_gap_at_one_k_point_ev": 1.455, "largest_force_left_ev_angstrom": 0.197, "structure_from_learned_potential": {"lattice_angstrom": [[9.228, 5.328, 0.0], [-9.228, 5.328, 0.0], [0.0, 0.0, 48.397]], "sites_fractional": [["Si", 0.9947, 0.5022, 0.5678], ["Si", 0.1697, 0.8352, 0.5691], ["Si", 0.9975, 0.003, 0.5684], ["Si", 0.1639, 0.3346, 0.5664], ["Si", 0.338, 0.6675, 0.5682], ["Si", 0.333, 0.1725, 0.5656], ["Si", 0.4979, 0.4996, 0.5651], ["Si", 0.67, 0.8382, 0.5669], ["Si", 0.5009, 0.0026, 0.5587], ["Si", 0.664, 0.3355, 0.5668], ["Si", 0.8349, 0.6725, 0.5658], ["Si", 0.836, 0.1701, 0.5658], ["C", 0.1686, 0.6679, 0.5553], ["C", 0.3332, 0.0028, 0.5536], ["C", 0.1642, 0.1675, 0.5534], ["C", 0.3322, 0.5011, 0.553], ["C", 0.5018, 0.8352, 0.5535], ["C", 0.5002, 0.335, 0.5524], ["C", 0.6657, 0.6701, 0.5536], ["C", 0.8329, 0.0018, 0.5531], ["C", 0.6679, 0.1704, 0.5532], ["C", 0.8303, 0.5019, 0.5532], ["C", 0.0041, 0.838, 0.5545], ["C", 0.9994, 0.3378, 0.5536], ["Si", 0.1664, 0.6663, 0.5154], ["Si", 0.3321, 0.0, 0.5137], ["Si", 0.1657, 0.1667, 0.5145], ["Si", 0.3324, 0.4998, 0.5143], ["Si", 0.5003, 0.8327, 0.5137], ["Si", 0.5002, 0.3341, 0.5139], ["Si", 0.6668, 0.6675, 0.5143], ["Si", 0.8338, 0.0, 0.5144], ["Si", 0.6676, 0.1681, 0.5135], ["Si", 0.8329, 0.5006, 0.5144], ["Si", 0.001, 0.8342, 0.515], ["Si", 0.0005, 0.3345, 0.5145], ["C", 0.1667, 0.5, 0.5013], ["C", 0.3333, 0.8333, 0.5013], ["C", 0.1667, 1.0, 0.5013], ["C", 0.3333, 0.3333, 0.5013], ["C", 0.5, 0.6667, 0.5013], ["C", 0.5, 0.1667, 0.5013], ["C", 0.6667, 0.5, 0.5013], ["C", 0.8333, 0.8333, 0.5013], ["C", 0.6667, 1.0, 0.5013], ["C", 0.8333, 0.3333, 0.5013], ["C", 0.0, 0.6667, 0.5013], ["C", 0.0, 0.1667, 0.5013], ["Si", 0.1667, 0.5, 0.4622], ["Si", 0.3333, 0.8333, 0.4622], ["Si", 0.1667, 1.0, 0.4622], ["Si", 0.3333, 0.3333, 0.4622], ["Si", 0.5, 0.6667, 0.4622], ["Si", 0.5, 0.1667, 0.4622], ["Si", 0.6667, 0.5, 0.4622], ["Si", 0.8333, 0.8333, 0.4622], ["Si", 0.6667, 1.0, 0.4622], ["Si", 0.8333, 0.3333, 0.4622], ["Si", 0.0, 0.6667, 0.4622], ["Si", 0.0, 0.1667, 0.4622], ["C", 0.1667, 0.6667, 0.4492], ["C", 0.3333, 0.0, 0.4492], ["C", 0.1667, 0.1667, 0.4492], ["C", 0.3333, 0.5, 0.4492], ["C", 0.5, 0.8333, 0.4492], ["C", 0.5, 0.3333, 0.4492], ["C", 0.6667, 0.6667, 0.4492], ["C", 0.8333, 0.0, 0.4492], ["C", 0.6667, 0.1667, 0.4492], ["C", 0.8333, 0.5, 0.4492], ["C", 0.0, 0.8333, 0.4492], ["C", 0.0, 0.3333, 0.4492], ["Si", 0.1667, 0.6667, 0.4102], ["Si", 0.3333, 0.0, 0.4102], ["Si", 0.1667, 0.1667, 0.4102], ["Si", 0.3333, 0.5, 0.4102], ["Si", 0.5, 0.8333, 0.4102], ["Si", 0.5, 0.3333, 0.4102], ["Si", 0.6667, 0.6667, 0.4102], ["Si", 0.8333, 0.0, 0.4102], ["Si", 0.6667, 0.1667, 0.4102], ["Si", 0.8333, 0.5, 0.4102], ["Si", 0.0, 0.8333, 0.4102], ["Si", 0.0, 0.3333, 0.4102], ["C", 1.0, 0.5, 0.3973], ["C", 0.1667, 0.8333, 0.3973], ["C", 0.0, 0.0, 0.3973], ["C", 0.1667, 0.3333, 0.3973], ["C", 0.3333, 0.6667, 0.3973], ["C", 0.3333, 0.1667, 0.3973], ["C", 0.5, 0.5, 0.3973], ["C", 0.6667, 0.8333, 0.3973], ["C", 0.5, 1.0, 0.3973], ["C", 0.6667, 0.3333, 0.3973], ["C", 0.8333, 0.6667, 0.3973], ["C", 0.8333, 0.1667, 0.3973], ["Si", 1.0, 0.5, 0.3581], ["Si", 0.1667, 0.8333, 0.3581], ["Si", 0.0, 0.0, 0.3581], ["Si", 0.1667, 0.3333, 0.3581], ["Si", 0.3333, 0.6667, 0.3581], ["Si", 0.3333, 0.1667, 0.3581], ["Si", 0.5, 0.5, 0.3581], ["Si", 0.6667, 0.8333, 0.3581], ["Si", 0.5, 1.0, 0.3581], ["Si", 0.6667, 0.3333, 0.3581], ["Si", 0.8333, 0.6667, 0.3581], ["Si", 0.8333, 0.1667, 0.3581], ["C", 0.1667, 0.6667, 0.3451], ["C", 0.3333, 0.0, 0.3451], ["C", 0.1667, 0.1667, 0.3451], ["C", 0.3333, 0.5, 0.3451], ["C", 0.5, 0.8333, 0.3451], ["C", 0.5, 0.3333, 0.3451], ["C", 0.6667, 0.6667, 0.3451], ["C", 0.8333, 0.0, 0.3451], ["C", 0.6667, 0.1667, 0.3451], ["C", 0.8333, 0.5, 0.3451], ["C", 0.0, 0.8333, 0.3451], ["C", 0.0, 0.3333, 0.3451], ["H", 0.1667, 0.6667, 0.323], ["H", 0.3333, 0.0, 0.323], ["H", 0.1667, 0.1667, 0.323], ["H", 0.3333, 0.5, 0.323], ["H", 0.5, 0.8333, 0.323], ["H", 0.5, 0.3333, 0.323], ["H", 0.6667, 0.6667, 0.323], ["H", 0.8333, 0.0, 0.323], ["H", 0.6667, 0.1667, 0.323], ["H", 0.8333, 0.5, 0.323], ["H", 0.0, 0.8333, 0.323], ["H", 0.0, 0.3333, 0.323], ["Si", 0.002, 0.5036, 0.9968], ["Si", 0.1659, 0.8382, 0.9983], ["Si", 0.0023, 0.0068, 0.9998], ["Si", 0.1759, 0.3389, 0.9984], ["Si", 0.3313, 0.6663, 0.0015], ["Si", 0.3356, 0.1671, 0.9984], ["Si", 0.506, 0.5, 0.0007], ["Si", 0.6674, 0.8338, 0.0082], ["Si", 0.5013, 0.002, 0.9967], ["Si", 0.6713, 0.3364, 0.0003], ["Si", 0.839, 0.6807, 0.9991], ["Si", 0.8299, 0.1646, 0.9979], ["C", 0.1657, 0.669, 0.0122], ["C", 0.3362, 0.0014, 0.0117], ["C", 0.172, 0.1716, 0.0123], ["C", 0.3386, 0.5031, 0.0133], ["C", 0.5, 0.8358, 0.0125], ["C", 0.5021, 0.3328, 0.0128], ["C", 0.6682, 0.6675, 0.0141], ["C", 0.833, 0.0024, 0.0134], ["C", 0.6672, 0.1667, 0.0122], ["C", 0.8369, 0.5068, 0.0115], ["C", 0.0038, 0.841, 0.0133], ["C", 0.0014, 0.3334, 0.0103], ["Si", 0.1653, 0.6666, 0.0515], ["Si", 0.3339, 0.0007, 0.0511], ["Si", 0.1683, 0.1676, 0.0515], ["Si", 0.3335, 0.4996, 0.0521], ["Si", 0.4992, 0.8343, 0.0526], ["Si", 0.4997, 0.3324, 0.0519], ["Si", 0.667, 0.666, 0.0531], ["Si", 0.8341, 0.0014, 0.0528], ["Si", 0.6665, 0.1668, 0.0514], ["Si", 0.8348, 0.5015, 0.0512], ["Si", 0.0014, 0.8347, 0.0518], ["Si", 0.0, 0.3335, 0.0507], ["C", 0.1667, 0.5, 0.0649], ["C", 0.3333, 0.8333, 0.0649], ["C", 0.1667, 1.0, 0.0649], ["C", 0.3333, 0.3333, 0.0649], ["C", 0.5, 0.6667, 0.0649], ["C", 0.5, 0.1667, 0.0649], ["C", 0.6667, 0.5, 0.0649], ["C", 0.8333, 0.8333, 0.0649], ["C", 0.6667, 1.0, 0.0649], ["C", 0.8333, 0.3333, 0.0649], ["C", 0.0, 0.6667, 0.0649], ["C", 0.0, 0.1667, 0.0649], ["Si", 0.1667, 0.5, 0.1041], ["Si", 0.3333, 0.8333, 0.1041], ["Si", 0.1667, 1.0, 0.1041], ["Si", 0.3333, 0.3333, 0.1041], ["Si", 0.5, 0.6667, 0.1041], ["Si", 0.5, 0.1667, 0.1041], ["Si", 0.6667, 0.5, 0.1041], ["Si", 0.8333, 0.8333, 0.1041], ["Si", 0.6667, 1.0, 0.1041], ["Si", 0.8333, 0.3333, 0.1041], ["Si", 0.0, 0.6667, 0.1041], ["Si", 0.0, 0.1667, 0.1041], ["C", 0.1667, 0.6667, 0.1171], ["C", 0.3333, 0.0, 0.1171], ["C", 0.1667, 0.1667, 0.1171], ["C", 0.3333, 0.5, 0.1171], ["C", 0.5, 0.8333, 0.1171], ["C", 0.5, 0.3333, 0.1171], ["C", 0.6667, 0.6667, 0.1171], ["C", 0.8333, 0.0, 0.1171], ["C", 0.6667, 0.1667, 0.1171], ["C", 0.8333, 0.5, 0.1171], ["C", 0.0, 0.8333, 0.1171], ["C", 0.0, 0.3333, 0.1171], ["Si", 0.1667, 0.6667, 0.1561], ["Si", 0.3333, 0.0, 0.1561], ["Si", 0.1667, 0.1667, 0.1561], ["Si", 0.3333, 0.5, 0.1561], ["Si", 0.5, 0.8333, 0.1561], ["Si", 0.5, 0.3333, 0.1561], ["Si", 0.6667, 0.6667, 0.1561], ["Si", 0.8333, 0.0, 0.1561], ["Si", 0.6667, 0.1667, 0.1561], ["Si", 0.8333, 0.5, 0.1561], ["Si", 0.0, 0.8333, 0.1561], ["Si", 0.0, 0.3333, 0.1561], ["C", 1.0, 0.5, 0.169], ["C", 0.1667, 0.8333, 0.169], ["C", 0.0, 0.0, 0.169], ["C", 0.1667, 0.3333, 0.169], ["C", 0.3333, 0.6667, 0.169], ["C", 0.3333, 0.1667, 0.169], ["C", 0.5, 0.5, 0.169], ["C", 0.6667, 0.8333, 0.169], ["C", 0.5, 1.0, 0.169], ["C", 0.6667, 0.3333, 0.169], ["C", 0.8333, 0.6667, 0.169], ["C", 0.8333, 0.1667, 0.169], ["Si", 1.0, 0.5, 0.2081], ["Si", 0.1667, 0.8333, 0.2081], ["Si", 0.0, 0.0, 0.2081], ["Si", 0.1667, 0.3333, 0.2081], ["Si", 0.3333, 0.6667, 0.2081], ["Si", 0.3333, 0.1667, 0.2081], ["Si", 0.5, 0.5, 0.2081], ["Si", 0.6667, 0.8333, 0.2081], ["Si", 0.5, 1.0, 0.2081], ["Si", 0.6667, 0.3333, 0.2081], ["Si", 0.8333, 0.6667, 0.2081], ["Si", 0.8333, 0.1667, 0.2081], ["C", 0.1667, 0.6667, 0.2211], ["C", 0.3333, 0.0, 0.2211], ["C", 0.1667, 0.1667, 0.2211], ["C", 0.3333, 0.5, 0.2211], ["C", 0.5, 0.8333, 0.2211], ["C", 0.5, 0.3333, 0.2211], ["C", 0.6667, 0.6667, 0.2211], ["C", 0.8333, 0.0, 0.2211], ["C", 0.6667, 0.1667, 0.2211], ["C", 0.8333, 0.5, 0.2211], ["C", 0.0, 0.8333, 0.2211], ["C", 0.0, 0.3333, 0.2211], ["H", 0.1667, 0.6667, 0.2432], ["H", 0.3333, 0.0, 0.2432], ["H", 0.1667, 0.1667, 0.2432], ["H", 0.3333, 0.5, 0.2432], ["H", 0.5, 0.8333, 0.2432], ["H", 0.5, 0.3333, 0.2432], ["H", 0.6667, 0.6667, 0.2432], ["H", 0.8333, 0.0, 0.2432], ["H", 0.6667, 0.1667, 0.2432], ["H", 0.8333, 0.5, 0.2432], ["H", 0.0, 0.8333, 0.2432], ["H", 0.0, 0.3333, 0.2432], ["Zr", 0.5183, 0.1915, 0.9414], ["O", 0.0586, 0.8492, 0.7087], ["O", 0.2387, 0.5568, 0.7896], ["Zr", 0.6486, 0.2732, 0.8775], ["Zr", 0.7387, 0.8923, 0.7664], ["O", 0.7234, 0.42, 0.733], ["Ba", 0.0157, 0.3188, 0.9311], ["O", 0.5638, 0.1948, 0.7732], ["Zr", 0.868, 0.8744, 0.8266], ["Ba", 0.4044, 0.8227, 0.851], ["O", 0.2088, 0.3652, 0.965], ["O", 0.9263, 0.0499, 0.6597], ["O", 0.4896, 0.4898, 0.5988], ["O", 0.6813, 0.0833, 0.6488], ["N", 0.6127, 0.0777, 0.9031], ["O", 0.6711, 0.3318, 0.9662], ["O", 0.9485, 0.9567, 0.784], ["Ba", 0.0608, 0.9096, 0.6437], ["O", 0.1529, 0.1641, 0.7329], ["Ba", 0.1776, 0.4375, 0.7448], ["O", 0.8221, 0.4844, 0.8765], ["O", 0.6878, 0.7465, 0.7988], ["O", 0.551, 0.76, 0.9275], ["O", 0.27, 0.1903, 0.6533], ["Ba", 0.4447, 0.2877, 0.7376], ["O", 0.8315, 0.1703, 0.5989], ["O", 0.0526, 0.7722, 0.8986], ["O", 0.8617, 0.0412, 0.9106], ["O", 0.6792, 0.8715, 0.8527], ["Ba", 0.0898, 0.9971, 0.9286], ["Zr", 0.5475, 0.6595, 0.6307], ["O", 0.165, 0.3321, 0.6002], ["O", 0.5221, 0.5028, 0.967], ["O", 0.2916, 0.4975, 0.9099], ["O", 0.821, 0.8666, 0.7323], ["O", 0.6687, 0.841, 0.6014], ["O", 0.8108, 0.1423, 0.9642], ["Ba", 0.7174, 0.0304, 0.6986], ["Ba", 0.2669, 0.7763, 0.9289], ["O", 0.9207, 0.2911, 0.7259], ["Ba", 0.7793, 0.6307, 0.6976], ["O", 0.254, 0.6604, 0.705], ["Ba", 0.2978, 0.1053, 0.8144], ["Zr", 0.662, 0.9813, 0.9352], ["O", 0.3455, 0.1676, 0.9639], ["N", 0.2407, 0.9417, 0.7547], ["Zr", 0.0634, 0.9621, 0.7437], ["Zr", 0.7877, 0.3011, 0.7536], ["O", 0.5102, 0.79, 0.7668], ["Ba", 0.5544, 0.5858, 0.8771], ["Ba", 0.12, 0.2485, 0.6857], ["N", 0.5961, 0.7727, 0.6665], ["Zr", 0.7926, 0.5152, 0.6243], ["O", 0.3832, 0.9176, 0.805], ["Ba", 0.1123, 0.7092, 0.7918], ["Ba", 0.0608, 0.3841, 0.831], ["Zr", 0.7996, 0.0261, 0.6281], ["Zr", 0.4146, 0.6272, 0.6874], ["Ba", 0.6766, 0.447, 0.8078], ["O", 0.0026, 0.5054, 0.963], ["O", 0.9924, 0.031, 0.9676], ["O", 0.1165, 0.6368, 0.8449], ["O", 0.9032, 0.4236, 0.7849], ["O", 0.3385, 0.1839, 0.5989], ["O", 0.7917, 0.679, 0.8458], ["O", 0.8325, 0.7104, 0.967], ["O", 0.3324, 0.6652, 0.9677], ["O", 0.4117, 0.5953, 0.8368], ["Zr", 0.4721, 0.9781, 0.7663], ["O", 0.6595, 0.3288, 0.6005], ["O", 0.9257, 0.6, 0.655], ["Zr", 0.7995, 0.056, 0.8723], ["O", 0.4682, 0.9799, 0.7221], ["O", 0.9593, 0.0739, 0.8457], ["O", 0.8331, 0.6788, 0.5996], ["O", 0.1918, 0.8497, 0.6022], ["Zr", 0.4463, 0.6115, 0.7965], ["Zr", 0.3168, 0.3335, 0.6244], ["N", 0.3461, 0.5109, 0.651], ["O", 0.9785, 0.0052, 0.6015], ["O", 0.0544, 0.8635, 0.8323], ["O", 0.4407, 0.4313, 0.7847], ["N", 0.508, 0.9971, 0.961], ["O", 0.9721, 0.5051, 0.601], ["O", 0.1597, 0.8448, 0.9649], ["O", 0.4225, 0.4938, 0.7134], ["Ba", 0.1753, 0.6377, 0.6367], ["O", 0.2843, 0.8973, 0.6691], ["Zr", 0.3975, 0.554, 0.9444], ["Zr", 0.9773, 0.6839, 0.8627], ["Zr", 0.26, 0.8549, 0.7084], ["O", 0.7142, 0.0669, 0.7614], ["O", 0.3714, 0.6772, 0.6009], ["O", 0.8168, 0.2382, 0.8589], ["Ba", 0.8215, 0.5511, 0.9326], ["Ba", 0.4553, 0.0782, 0.6333], ["N", 0.5558, 0.325, 0.909], ["O", 0.6401, 0.539, 0.6448], ["O", 0.5274, 0.2554, 0.8446]]}, "structure_after_r2scan": {"lattice_angstrom": [[9.228, 5.328, 0.0], [-9.228, 5.328, 0.0], [0.0, 0.0, 48.397]], "sites_fractional": [["Si", 0.9934, 0.4978, 0.5674], ["Si", 0.1679, 0.8301, 0.5691], ["Si", 0.9971, 0.999, 0.568], ["Si", 0.1627, 0.3308, 0.5663], ["Si", 0.335, 0.6633, 0.5688], ["Si", 0.332, 0.1672, 0.5651], ["Si", 0.4947, 0.4945, 0.566], ["Si", 0.667, 0.8304, 0.5675], ["Si", 0.4998, 0.9984, 0.5581], ["Si", 0.6608, 0.3294, 0.5664], ["Si", 0.8339, 0.6681, 0.5664], ["Si", 0.8348, 0.1675, 0.5659], ["C", 0.1667, 0.6639, 0.5552], ["C", 0.3317, 0.998, 0.5534], ["C", 0.1635, 0.1641, 0.5533], ["C", 0.3309, 0.4981, 0.5534], ["C", 0.5002, 0.8308, 0.554], ["C", 0.4985, 0.3316, 0.5525], ["C", 0.6641, 0.6645, 0.5541], ["C", 0.8305, 0.9977, 0.5537], ["C", 0.6668, 0.1664, 0.5528], ["C", 0.8285, 0.4981, 0.5533], ["C", 0.0022, 0.834, 0.5545], ["C", 0.9985, 0.3341, 0.5534], ["Si", 0.1661, 0.6653, 0.5155], ["Si", 0.332, 0.9993, 0.5136], ["Si", 0.1656, 0.1663, 0.5145], ["Si", 0.332, 0.4993, 0.5146], ["Si", 0.5001, 0.832, 0.5138], ["Si", 0.4999, 0.3339, 0.514], ["Si", 0.6665, 0.6664, 0.5147], ["Si", 0.8332, 0.9991, 0.5147], ["Si", 0.6674, 0.1674, 0.5133], ["Si", 0.8323, 0.5, 0.5145], ["Si", 0.0006, 0.8332, 0.5151], ["Si", 0.0004, 0.3338, 0.5145], ["C", 0.1667, 0.5, 0.5013], ["C", 0.3333, 0.8333, 0.5013], ["C", 0.1667, 1.0, 0.5013], ["C", 0.3333, 0.3333, 0.5013], ["C", 0.5, 0.6667, 0.5013], ["C", 0.5, 0.1667, 0.5013], ["C", 0.6667, 0.5, 0.5013], ["C", 0.8333, 0.8333, 0.5013], ["C", 0.6667, 1.0, 0.5013], ["C", 0.8333, 0.3333, 0.5013], ["C", 0.0, 0.6667, 0.5013], ["C", 0.0, 0.1667, 0.5013], ["Si", 0.1667, 0.5, 0.4622], ["Si", 0.3333, 0.8333, 0.4622], ["Si", 0.1667, 1.0, 0.4622], ["Si", 0.3333, 0.3333, 0.4622], ["Si", 0.5, 0.6667, 0.4622], ["Si", 0.5, 0.1667, 0.4622], ["Si", 0.6667, 0.5, 0.4622], ["Si", 0.8333, 0.8333, 0.4622], ["Si", 0.6667, 1.0, 0.4622], ["Si", 0.8333, 0.3333, 0.4622], ["Si", 0.0, 0.6667, 0.4622], ["Si", 0.0, 0.1667, 0.4622], ["C", 0.1667, 0.6667, 0.4492], ["C", 0.3333, 0.0, 0.4492], ["C", 0.1667, 0.1667, 0.4492], ["C", 0.3333, 0.5, 0.4492], ["C", 0.5, 0.8333, 0.4492], ["C", 0.5, 0.3333, 0.4492], ["C", 0.6667, 0.6667, 0.4492], ["C", 0.8333, 0.0, 0.4492], ["C", 0.6667, 0.1667, 0.4492], ["C", 0.8333, 0.5, 0.4492], ["C", 0.0, 0.8333, 0.4492], ["C", 0.0, 0.3333, 0.4492], ["Si", 0.1667, 0.6667, 0.4102], ["Si", 0.3333, 0.0, 0.4102], ["Si", 0.1667, 0.1667, 0.4102], ["Si", 0.3333, 0.5, 0.4102], ["Si", 0.5, 0.8333, 0.4102], ["Si", 0.5, 0.3333, 0.4102], ["Si", 0.6667, 0.6667, 0.4102], ["Si", 0.8333, 0.0, 0.4102], ["Si", 0.6667, 0.1667, 0.4102], ["Si", 0.8333, 0.5, 0.4102], ["Si", 0.0, 0.8333, 0.4102], ["Si", 0.0, 0.3333, 0.4102], ["C", 1.0, 0.5, 0.3973], ["C", 0.1667, 0.8333, 0.3973], ["C", 0.0, 0.0, 0.3973], ["C", 0.1667, 0.3333, 0.3973], ["C", 0.3333, 0.6667, 0.3973], ["C", 0.3333, 0.1667, 0.3973], ["C", 0.5, 0.5, 0.3973], ["C", 0.6667, 0.8333, 0.3973], ["C", 0.5, 1.0, 0.3973], ["C", 0.6667, 0.3333, 0.3973], ["C", 0.8333, 0.6667, 0.3973], ["C", 0.8333, 0.1667, 0.3973], ["Si", 1.0, 0.5, 0.3581], ["Si", 0.1667, 0.8333, 0.3581], ["Si", 0.0, 0.0, 0.3581], ["Si", 0.1667, 0.3333, 0.3581], ["Si", 0.3333, 0.6667, 0.3581], ["Si", 0.3333, 0.1667, 0.3581], ["Si", 0.5, 0.5, 0.3581], ["Si", 0.6667, 0.8333, 0.3581], ["Si", 0.5, 1.0, 0.3581], ["Si", 0.6667, 0.3333, 0.3581], ["Si", 0.8333, 0.6667, 0.3581], ["Si", 0.8333, 0.1667, 0.3581], ["C", 0.1667, 0.6667, 0.3451], ["C", 0.3333, 0.0, 0.3451], ["C", 0.1667, 0.1667, 0.3451], ["C", 0.3333, 0.5, 0.3451], ["C", 0.5, 0.8333, 0.3451], ["C", 0.5, 0.3333, 0.3451], ["C", 0.6667, 0.6667, 0.3451], ["C", 0.8333, 0.0, 0.3451], ["C", 0.6667, 0.1667, 0.3451], ["C", 0.8333, 0.5, 0.3451], ["C", 0.0, 0.8333, 0.3451], ["C", 0.0, 0.3333, 0.3451], ["H", 0.1667, 0.6667, 0.323], ["H", 0.3333, 0.0, 0.323], ["H", 0.1667, 0.1667, 0.323], ["H", 0.3333, 0.5, 0.323], ["H", 0.5, 0.8333, 0.323], ["H", 0.5, 0.3333, 0.323], ["H", 0.6667, 0.6667, 0.323], ["H", 0.8333, 0.0, 0.323], ["H", 0.6667, 0.1667, 0.323], ["H", 0.8333, 0.5, 0.323], ["H", 0.0, 0.8333, 0.323], ["H", 0.0, 0.3333, 0.323], ["Si", 0.0006, 0.4991, 0.9967], ["Si", 0.166, 0.8359, 0.9982], ["Si", 0.0038, 0.009, 0.9997], ["Si", 0.1758, 0.3381, 0.9992], ["Si", 0.3298, 0.665, 0.0014], ["Si", 0.3317, 0.1661, 0.0002], ["Si", 0.5054, 0.4976, 0.0012], ["Si", 0.6669, 0.8323, 0.0075], ["Si", 0.5003, 0.0009, 0.9972], ["Si", 0.6675, 0.333, 0.0009], ["Si", 0.839, 0.6774, 0.9983], ["Si", 0.8287, 0.1629, 0.9979], ["C", 0.164, 0.6667, 0.0122], ["C", 0.3346, 0.9998, 0.0121], ["C", 0.1701, 0.1712, 0.0135], ["C", 0.339, 0.5032, 0.0137], ["C", 0.4993, 0.8343, 0.0125], ["C", 0.5006, 0.3312, 0.0137], ["C", 0.6692, 0.6668, 0.0136], ["C", 0.8326, 0.0009, 0.0132], ["C", 0.6668, 0.1656, 0.0126], ["C", 0.8354, 0.504, 0.0112], ["C", 0.0029, 0.8397, 0.0126], ["C", 0.0007, 0.3312, 0.0106], ["Si", 0.1649, 0.666, 0.0513], ["Si", 0.3337, 0.0, 0.0512], ["Si", 0.1677, 0.1673, 0.0519], ["Si", 0.3337, 0.4996, 0.0522], ["Si", 0.4994, 0.834, 0.0525], ["Si", 0.4994, 0.3322, 0.0522], ["Si", 0.6673, 0.6661, 0.0529], ["Si", 0.8337, 0.0007, 0.0526], ["Si", 0.6664, 0.1663, 0.0515], ["Si", 0.8346, 0.5012, 0.0509], ["Si", 0.0012, 0.8345, 0.0514], ["Si", 0.9996, 0.3329, 0.0507], ["C", 0.1667, 0.5, 0.0649], ["C", 0.3333, 0.8333, 0.0649], ["C", 0.1667, 1.0, 0.0649], ["C", 0.3333, 0.3333, 0.0649], ["C", 0.5, 0.6667, 0.0649], ["C", 0.5, 0.1667, 0.0649], ["C", 0.6667, 0.5, 0.0649], ["C", 0.8333, 0.8333, 0.0649], ["C", 0.6667, 1.0, 0.0649], ["C", 0.8333, 0.3333, 0.0649], ["C", 0.0, 0.6667, 0.0649], ["C", 0.0, 0.1667, 0.0649], ["Si", 0.1667, 0.5, 0.1041], ["Si", 0.3333, 0.8333, 0.1041], ["Si", 0.1667, 1.0, 0.1041], ["Si", 0.3333, 0.3333, 0.1041], ["Si", 0.5, 0.6667, 0.1041], ["Si", 0.5, 0.1667, 0.1041], ["Si", 0.6667, 0.5, 0.1041], ["Si", 0.8333, 0.8333, 0.1041], ["Si", 0.6667, 1.0, 0.1041], ["Si", 0.8333, 0.3333, 0.1041], ["Si", 0.0, 0.6667, 0.1041], ["Si", 0.0, 0.1667, 0.1041], ["C", 0.1667, 0.6667, 0.1171], ["C", 0.3333, 0.0, 0.1171], ["C", 0.1667, 0.1667, 0.1171], ["C", 0.3333, 0.5, 0.1171], ["C", 0.5, 0.8333, 0.1171], ["C", 0.5, 0.3333, 0.1171], ["C", 0.6667, 0.6667, 0.1171], ["C", 0.8333, 0.0, 0.1171], ["C", 0.6667, 0.1667, 0.1171], ["C", 0.8333, 0.5, 0.1171], ["C", 0.0, 0.8333, 0.1171], ["C", 0.0, 0.3333, 0.1171], ["Si", 0.1667, 0.6667, 0.1561], ["Si", 0.3333, 0.0, 0.1561], ["Si", 0.1667, 0.1667, 0.1561], ["Si", 0.3333, 0.5, 0.1561], ["Si", 0.5, 0.8333, 0.1561], ["Si", 0.5, 0.3333, 0.1561], ["Si", 0.6667, 0.6667, 0.1561], ["Si", 0.8333, 0.0, 0.1561], ["Si", 0.6667, 0.1667, 0.1561], ["Si", 0.8333, 0.5, 0.1561], ["Si", 0.0, 0.8333, 0.1561], ["Si", 0.0, 0.3333, 0.1561], ["C", 1.0, 0.5, 0.169], ["C", 0.1667, 0.8333, 0.169], ["C", 0.0, 0.0, 0.169], ["C", 0.1667, 0.3333, 0.169], ["C", 0.3333, 0.6667, 0.169], ["C", 0.3333, 0.1667, 0.169], ["C", 0.5, 0.5, 0.169], ["C", 0.6667, 0.8333, 0.169], ["C", 0.5, 1.0, 0.169], ["C", 0.6667, 0.3333, 0.169], ["C", 0.8333, 0.6667, 0.169], ["C", 0.8333, 0.1667, 0.169], ["Si", 1.0, 0.5, 0.2081], ["Si", 0.1667, 0.8333, 0.2081], ["Si", 0.0, 0.0, 0.2081], ["Si", 0.1667, 0.3333, 0.2081], ["Si", 0.3333, 0.6667, 0.2081], ["Si", 0.3333, 0.1667, 0.2081], ["Si", 0.5, 0.5, 0.2081], ["Si", 0.6667, 0.8333, 0.2081], ["Si", 0.5, 1.0, 0.2081], ["Si", 0.6667, 0.3333, 0.2081], ["Si", 0.8333, 0.6667, 0.2081], ["Si", 0.8333, 0.1667, 0.2081], ["C", 0.1667, 0.6667, 0.2211], ["C", 0.3333, 0.0, 0.2211], ["C", 0.1667, 0.1667, 0.2211], ["C", 0.3333, 0.5, 0.2211], ["C", 0.5, 0.8333, 0.2211], ["C", 0.5, 0.3333, 0.2211], ["C", 0.6667, 0.6667, 0.2211], ["C", 0.8333, 0.0, 0.2211], ["C", 0.6667, 0.1667, 0.2211], ["C", 0.8333, 0.5, 0.2211], ["C", 0.0, 0.8333, 0.2211], ["C", 0.0, 0.3333, 0.2211], ["H", 0.1667, 0.6667, 0.2432], ["H", 0.3333, 0.0, 0.2432], ["H", 0.1667, 0.1667, 0.2432], ["H", 0.3333, 0.5, 0.2432], ["H", 0.5, 0.8333, 0.2432], ["H", 0.5, 0.3333, 0.2432], ["H", 0.6667, 0.6667, 0.2432], ["H", 0.8333, 0.0, 0.2432], ["H", 0.6667, 0.1667, 0.2432], ["H", 0.8333, 0.5, 0.2432], ["H", 0.0, 0.8333, 0.2432], ["H", 0.0, 0.3333, 0.2432], ["Zr", 0.4928, 0.1766, 0.9441], ["O", 0.0324, 0.801, 0.7081], ["O", 0.207, 0.4852, 0.7891], ["Zr", 0.6303, 0.2181, 0.8771], ["Zr", 0.7071, 0.8232, 0.7676], ["O", 0.6879, 0.3591, 0.7352], ["Ba", 0.0226, 0.2942, 0.9318], ["O", 0.5288, 0.125, 0.7741], ["Zr", 0.8374, 0.804, 0.8282], ["Ba", 0.3756, 0.7409, 0.8512], ["O", 0.2134, 0.3668, 0.9661], ["O", 0.9051, 0.013, 0.6585], ["O", 0.4804, 0.4778, 0.5998], ["O", 0.6517, 0.0264, 0.6461], ["N", 0.5875, 0.0178, 0.8985], ["O", 0.6563, 0.3203, 0.967], ["O", 0.9136, 0.8889, 0.7855], ["Ba", 0.0411, 0.8736, 0.6427], ["O", 0.1173, 0.1014, 0.735], ["Ba", 0.1268, 0.3659, 0.7448], ["O", 0.8218, 0.4171, 0.8804], ["O", 0.6548, 0.6722, 0.8], ["O", 0.5618, 0.7586, 0.9347], ["O", 0.2581, 0.1593, 0.6519], ["Ba", 0.4087, 0.221, 0.7382], ["O", 0.8306, 0.1723, 0.5992], ["O", 0.0411, 0.7179, 0.8973], ["O", 0.8496, 0.0227, 0.9106], ["O", 0.6557, 0.7997, 0.855], ["Ba", 0.011, 0.91, 0.9305], ["Zr", 0.5367, 0.6371, 0.6339], ["O", 0.1597, 0.324, 0.6001], ["O", 0.5231, 0.4964, 0.9676], ["O", 0.3083, 0.4971, 0.9097], ["O", 0.7916, 0.795, 0.7341], ["O", 0.6651, 0.8243, 0.6022], ["O", 0.8072, 0.1384, 0.9642], ["Ba", 0.6889, 0.9737, 0.6964], ["Ba", 0.2693, 0.771, 0.9281], ["O", 0.8761, 0.2201, 0.7245], ["Ba", 0.755, 0.5786, 0.6974], ["O", 0.2187, 0.6069, 0.7054], ["Ba", 0.2808, 0.0461, 0.8144], ["Zr", 0.6568, 0.9736, 0.9352], ["O", 0.3337, 0.1692, 0.9662], ["N", 0.2085, 0.8757, 0.7549], ["Zr", 0.0303, 0.8988, 0.7446], ["Zr", 0.7483, 0.2297, 0.7532], ["O", 0.4791, 0.7195, 0.7674], ["Ba", 0.5168, 0.492, 0.8751], ["Ba", 0.1056, 0.196, 0.6865], ["N", 0.5703, 0.7133, 0.6731], ["Zr", 0.7878, 0.4967, 0.623], ["O", 0.3534, 0.8497, 0.8053], ["Ba", 0.0854, 0.6457, 0.792], ["Ba", 0.0211, 0.3056, 0.8271], ["Zr", 0.8006, 0.0147, 0.6249], ["Zr", 0.3807, 0.5695, 0.6901], ["Ba", 0.6523, 0.3892, 0.8057], ["O", 0.9991, 0.4917, 0.963], ["O", 0.0031, 0.043, 0.9676], ["O", 0.0885, 0.5632, 0.8435], ["O", 0.8775, 0.3511, 0.7831], ["O", 0.3368, 0.1703, 0.5984], ["O", 0.7669, 0.6042, 0.8474], ["O", 0.8376, 0.7011, 0.9654], ["O", 0.327, 0.6611, 0.9678], ["O", 0.3771, 0.5144, 0.8355], ["Zr", 0.4424, 0.9102, 0.7665], ["O", 0.6524, 0.3144, 0.6001], ["O", 0.91, 0.5603, 0.6555], ["Zr", 0.7663, 0.9972, 0.8718], ["O", 0.4407, 0.9232, 0.7226], ["O", 0.9296, 0.0065, 0.8464], ["O", 0.8355, 0.6714, 0.6004], ["O", 0.189, 0.8405, 0.6022], ["Zr", 0.4126, 0.5355, 0.7956], ["Zr", 0.3051, 0.3096, 0.6238], ["N", 0.3298, 0.4777, 0.6515], ["O", 0.9795, 0.9999, 0.6013], ["O", 0.0247, 0.7938, 0.8322], ["O", 0.4087, 0.3544, 0.785], ["N", 0.5041, 0.9974, 0.9613], ["O", 0.969, 0.4961, 0.6006], ["O", 0.162, 0.8396, 0.9648], ["O", 0.364, 0.4152, 0.7141], ["Ba", 0.1636, 0.6045, 0.6375], ["O", 0.2626, 0.856, 0.6693], ["Zr", 0.4002, 0.551, 0.9458], ["Zr", 0.9567, 0.6152, 0.8628], ["Zr", 0.2315, 0.8037, 0.7086], ["O", 0.6807, 0.997, 0.7625], ["O", 0.3649, 0.6723, 0.6018], ["O", 0.7754, 0.1658, 0.8533], ["Ba", 0.8124, 0.5129, 0.9323], ["Ba", 0.4308, 0.0403, 0.6323], ["N", 0.5455, 0.2873, 0.9085], ["O", 0.6364, 0.5224, 0.6443], ["O", 0.5078, 0.2207, 0.8458]]}, "definitions": "The barrier for holes is the channel's valence edge less the insulator's, and that for electrons is the insulator's conduction edge less the channel's. By our own rule, the glass's valence edge passes over one filled level for every 20 anions, which in oxides usually puts it 0.2 to 0.7 eV under the highest, and with nitrogen can put it further. Its conduction edge passes over up to as many empty levels that are spread over fewer than ten atoms.", "run_times": ["r²SCAN and HSE06 on the channel's crystal (8 atoms): 8 s on 16 vCPUs (Intel Xeon).", "melt, quench and vibrations of the glass with PET-MAD, 6 runs (97 atoms): 1,529 to 1,583 s each on 4 vCPUs (AMD EPYC).", "r²SCAN relaxation of the glass in the DFT code, 6 runs (97 atoms): 245 to 844 s each on 16 vCPUs (AMD EPYC, Intel Xeon).", "levels of the glass in the DFT code, once with HSE06 and twice with dielectric-dependent PBE0, 6 runs (97 atoms): 289 to 445 s each on 16 vCPUs (AMD EPYC).", "melt and quench of the insulator on the channel with PET-MAD, 10 runs (267 atoms): 1,017 to 1,585 s each on 16 vCPUs (AMD EPYC).", "r²SCAN relaxation of the stack in the DFT code, 10 runs (363 atoms): 269 to 613 s each on 16 vCPUs (AMD EPYC, Intel Xeon)."]}